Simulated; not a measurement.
{"formula": "Ba2GeSe4", "space_group": "P2_1/m", "property": "Bader charges", "method": {"name": "r²SCAN+rVV10, with Bader's analysis of the density", "program": "our DFT code", "known_error": "In our tests on over 100 crystals, our DFT code's and VASP's mean charges of an element differed by 0.01 e in the median, and by about 0.3 e at most, in perchlorates, where our DFT code's match a calculation with all the electrons."}, "notes": ["Sites are numbered by element in the order of the structure's list, and are given only where an element's atoms differ by 0.05 e or more.", "A Bader charge is not an oxidation state: in a salt it's usually smaller, and in an alloy it also counts how the atoms share the space.", "Our own script averages the atoms' charges, and gives any maximum of the density on a bond between two like atoms of a non-metal or metalloid to those atoms.", "The remaining notes are on the crystal's structure and ground state.", "The gap in r²SCAN+rVV10 is typically 20 to 30% too narrow, by our tests."], "values": {"mean_charges_e": {"Ba": 1.48, "Ge": 1.01, "Se": -0.99}, "charges_of_unlike_sites_e": {"Se1": -1.02, "Se2": -1.02, "Se3": -0.97}, "mean_basin_volumes_Å3": {"Ba": 27.8, "Ge": 14.8, "Se": 36.1}}, "structure": {"cell": {"a": 7.001, "b": 7.081, "c": 9.173, "beta": 109.15}, "sites": [["Ba", "2e", 0.2135, 0.25, 0.0463], ["Ba", "2e", 0.2852, 0.25, 0.577], ["Ge", "2e", 0.7934, 0.25, 0.2111], ["Se", "2e", 0.5866, 0.25, 0.3681], ["Se", "2e", 0.6311, 0.25, 0.9409], ["Se", "4f", 0.0114, 0.5097, 0.2735]], "relaxed_in": "r²SCAN+rVV10", "starting_structure": "a measured one from the Crystallography Open Database"}, "ground_state": {"method": "r²SCAN+rVV10", "program": "our DFT code", "energy_above_hull_meV_per_atom": 0, "magnetic_order": "none"}, "run_times": {"this_property": ["Our DFT code, r²SCAN+rVV10 single point with Bader charges (14 atoms, 96 k-points): 19 s on 16 vCPUs (AMD EPYC)."]}}